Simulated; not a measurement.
{"formula": "Ba3B6O11F2", "space_group": "P2_1", "property": "pair of antisites", "of": {"defect": "B and Ba on each other's sites", "charge": 0}, "method": {"name": "r²SCAN supercell, relaxed in a fixed cell", "program": "dft", "known_error": "It wasn't checked against measurement; in our tests larger cells changed it by up to 0.52 eV, and may change it by more where the two atoms aren't neighbours or leave their sites."}, "notes": ["Only the neutral defect was calculated, though in a crystal with a gap a charged one may cost less.", "An element's sites are numbered in the order in which the structure lists them.", "The remaining notes are on the crystal's structure and ground state.", "The gap in r²SCAN is typically 20 to 30% too narrow, by our tests."], "structure": {"cell": {"a": 6.571, "b": 8.521, "c": 9.696, "beta": 101.27}, "sites": [["Ba", "2a", 0.0054, 0, 0.2398], ["Ba", "2a", 0.4363, 0.1537, 0.9649], ["Ba", "2a", 0.4383, 0.6465, 0.4578], ["B", "2a", 0.0052, 0.3202, 0.4524], ["B", "2a", 0.0791, 0.6274, 0.1358], ["B", "2a", 0.0821, 0.8528, 0.9338], ["B", "2a", 0.0916, 0.0959, 0.6349], ["B", "2a", 0.289, 0.3818, 0.2026], ["B", "2a", 0.3091, 0.8596, 0.7335], ["O", "2a", 0.0067, 0.6761, 0.2648], ["O", "2a", 0.0538, 0.4765, 0.4483], ["O", "2a", 0.0578, 0.022, 0.9584], ["O", "2a", 0.1164, 0.2917, 0.1582], ["O", "2a", 0.1214, 0.773, 0.0692], ["O", "2a", 0.1415, 0.2207, 0.535], ["O", "2a", 0.1765, 0.7612, 0.6237], ["O", "2a", 0.2618, 0.8214, 0.8687], ["O", "2a", 0.2841, 0.5414, 0.1864], ["O", "2a", 0.2876, 0.0241, 0.6958], ["O", "2a", 0.4704, 0.307, 0.2637], ["F", "2a", 0.3583, 0.4359, 0.8874], ["F", "2a", 0.3675, 0.933, 0.3863]], "relaxed_in": "r²SCAN", "starting_structure": "a measured one from the Crystallography Open Database"}, "values": {"energy_to_exchange_two_nearby_atoms_eV": null}, "ground_state": {"method": "r²SCAN", "program": "dft", "energy_above_hull_meV_per_atom": 0, "magnetic_order": "none"}, "notes_on_the_results": {"notes": ["Its energy isn't settled. A pair that lies 0.90 eV above the cheapest fails a check. Of the 22 atoms over 5.0 Å away, it moves 1 by more than the 0.5 Å that is allowed. The largest such move is Ba's 0.51 Å, so the supercell may be too small for it, or the crystal unstable. In a supercell of 88 atoms that repeats every 10.6 Å, the calculation gave 6.15 eV for the exchange of B3–Ba1 (3.44 Å). A lone swap's energy in this crystal may be very different, so nothing here counts as a value. A learned potential (PET-OMat) gave DFT its first guess. B3–Ba1 (3.35 Å), B1–Ba3 (3.53 Å), B5–Ba1 (3.80 Å), B1–Ba1 (3.37 Å) and B6–Ba2 (3.36 Å) don't count, since on relaxing one of the two atoms goes back to its own site. But the exchange of B1–Ba3 (3.53 Å) then leaves another defect, with an atom of O 1.2 Å from the nearest O site. That takes only about 1.0 eV, on the relaxation's k-points and with no further check, so the crystal may disorder more easily than its swap suggests."]}, "run_times": {"this_property": ["The learned potential PET-OMat, relaxations of a supercell with an antisite pair, 2 runs (88 atoms): 3.4 min (6 defect positions) and 8.9 min (36 defect positions) on 16 vCPUs (AMD EPYC).", "r²SCAN relaxation in a fixed cell, 20 runs (88 atoms, 9 k-points): from 32 s (9 steps) to 5.0 min (52 steps) on 16 vCPUs, summing to 43 min.", "r²SCAN single point, 41 runs: from 22 s (44 atoms, 32 k-points) to 1.8 min (88 atoms, 9 k-points, spin-polarised) on 16 vCPUs, summing to 40 min.", "r²SCAN single point (44 atoms, 18 k-points): 51 s on 4 vCPUs (Intel Xeon).", "Together these used 25 vCPU-hours.", "Its runs, timed or not, include those on the perfect crystal."]}}